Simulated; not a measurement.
{"formula": "TiS3", "space_group": "P2_1/m", "property": "the gap and the moments in a hybrid functional", "method": {"name": "a hybrid functional, starting from the crystal as relaxed in r²SCAN+rVV10", "program": "dft", "settings": {"hybrid": "r2SCANh"}, "run_in": "r²SCANh", "as_run": ["The DFT code calculated the crystal as relaxed in r²SCAN+rVV10, with no atom moved, in r²SCANh, which has 10% exact exchange at every range, with the rest of exchange and correlation from r²SCAN."], "in_general": "Bands and any moments are made self-consistent in the hybrid from the ground state's magnetic order, with atoms held and without spin–orbit coupling. The less a crystal screens, the more exact exchange it needs. In our tests against 125 nonmagnetic solids' measured gaps, HSE06 was mostly nearer where PBE0 gave under 5 eV, which averaged 0.5 too wide. PBE0 was nearer above. Beyond 6.5 eV both fell short. The DFT code gives the levels and the moments, and our own scripts find the band edges among them."}, "notes": ["The DFT code calculated the crystal as relaxed in r²SCAN+rVV10, with no atom moved, in r²SCANh, which has 10% exact exchange at every range, with the rest of exchange and correlation from r²SCAN."], "structure": {"cell": {"a": 4.996, "b": 3.402, "c": 8.818, "beta": 97.44}, "sites": [["Ti", "2e", 0.2155, 0.25, 0.3476], ["S", "2e", 0.0293, 0.25, 0.822], ["S", "2e", 0.6227, 0.25, 0.8254], ["S", "2e", 0.7381, 0.25, 0.4498]], "relaxed_in": "r²SCAN+rVV10", "starting_structure": "a measured one from the Crystallography Open Database"}, "values": {"band_gap_by_r²SCANh_in_eV": 1.07}, "notes_on_the_results": {"notes": ["Band gap (r²SCANh): 1.07 eV, indirect, from Γ to the zone-boundary point k = (0, 0, 0.5). The least direct gap is 1.09 eV, at the zone-boundary point k = (0, 0, 0.5). r²SCAN+rVV10's own gap is 0.48 eV, and its least direct gap is 0.51 eV. Here k is in the reciprocal axes of the conventional cell."]}, "run_times": {"this_calculation": ["r²SCANh single point (8 atoms, 120 k-points): 30 s on 16 vCPUs (AMD EPYC).", "r²SCANh single point with band energies (8 atoms, 120 k-points, bands at 2 k-points): 2.6 min on 16 vCPUs (Intel Xeon).", "Together these used 50 vCPU-minutes."]}}